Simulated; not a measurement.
{"formula": "CuHPO4", "space_group": "R-3", "property": "magnetic ordering temperature, exchange couplings and magnons", "method": {"name": "r²SCAN+U (U = 3 eV on Cu) fit to collinear orders' energies, with a classical Monte Carlo", "program": "The DFT code and UppASD 6.0.2", "known_error": "Our tests had too few crystals with such spins to give its error."}, "notes": ["These values belong to the calculated collinear order, which may well not be the real one, and another order would have others.", "The couplings are from the energies of collinear orders, with the relaxed crystal held. 19 runs were made, in cells of up to 84 atoms. The k-meshes have 12 to 28 points.", "Without a U, this fit gave KCuF₃ five times its measured temperature, so with spins on Cu its temperatures may be far too high.", "The model leaves out anisotropy, which can hold a collinear order against a small gain.", "The Curie–Weiss temperature is much rougher than an ordering temperature, and can have the wrong sign where couplings compete.", "A coupling's neighbours are the number of such pairs that an atom of its first site has, on average.", "With the same couplings, quantum spins S would have mean-field and Curie–Weiss temperatures (S + 1)/S times as large as these classical ones.", "With a U the couplings and magnons may still be too strong. Classical spins order too low, which can hide that in the temperature.", "The remaining notes are on the crystal's structure and ground state.", "In our tests on ten oxides and oxychlorides of divalent Cu, the gap in r²SCAN with a U missed measured ones by 0.4 eV on average, and was from 1.0 too narrow to 0.4 too wide.", "r²SCAN+U can choose the wrong magnetic order, or give one to a crystal that really has none."], "caution": "Some of these results are doubtful; see the notes after them.", "values": {"curie_temperature_K": null, "mean_field_temperature_K": null, "curie_weiss_temperature_K": -0.39, "model_keeps_the_order": false, "magnon_bandwidth_meV": null, "mean_spins_with_what_they_induce_μB": {"Cu": 1.0}, "chief_couplings": [{"pair": "Cu–Cu", "distance_Å": 3.06, "neighbours": 2, "spins": "67% opposed", "J_meV": -0.34}, {"pair": "Cu–Cu", "distance_Å": 4.8, "neighbours": 1, "spins": "67% opposed", "J_meV": 0.17}, {"pair": "Cu–Cu", "distance_Å": 4.92, "neighbours": 2, "spins": "67% opposed", "J_meV": -0.05}, {"pair": "Cu–Cu", "distance_Å": 4.95, "neighbours": 1, "spins": "67% opposed", "J_meV": -0.03}, {"pair": "Cu–Cu", "distance_Å": 5.97, "neighbours": 2, "spins": "33% opposed", "J_meV": 0.16}, {"pair": "Cu–Cu", "distance_Å": 6.5, "neighbours": 2, "spins": "33% opposed", "J_meV": 0.11}]}, "structure": {"cell": {"a": 16.04, "c": 6.677}, "sites": [["Cu", "18f", 0.0111, 0.2636, 0.1779], ["H", "18f", 0.0243, 0.8584, 0.2952], ["P", "18f", 0.0661, 0.4996, 0.2494], ["O", "18f", 0.0079, 0.6061, 0.7202], ["O", "18f", 0.0246, 0.5647, 0.3097], ["O", "18f", 0.046, 0.1781, 0.7256], ["O", "18f", 0.0846, 0.2338, 0.3638]], "relaxed_in": "r²SCAN+U (U = 3 eV on Cu)", "starting_structure": "a measured one from the Crystallography Open Database"}, "ground_state": {"method": "r²SCAN+U", "program": "dft", "energy_above_hull_meV_per_atom": 0, "magnetic_order": "ferrimagnetic", "kind_of_order_is_decided_in_this_method": false}, "notes_on_the_results": {"notes": ["They are fitted to E = −Σ J e·e over pairs of unit vectors, so a positive J favours parallel spins. There are 11 couplings, out to 7.2 Å, which take in those of longer bonds. Of the couplings, 5 are too small to tell from none, and taken as none. The fit misses the energies by 0.01 meV per spin, where those energies span 1.1 meV per spin. One of the orders lies 0.15 meV per spin below the calculated order.", "All of one atom's couplings add up to: Cu +0.40 meV. In such a sum each counts as positive where it favours this order. In the model, parallel spins lie 0.25 meV per spin above this order, with the structure held.", "Cooled in UppASD, the model ends in a spiral or canted state, 0.20 meV per spin below this order. That gain is 50.3% of the cooled state's energy. In that state the Cu–Cu pairs at 3.06 Å that are parallel in this order have a mean cosine of −0.64, and the Cu–Cu pairs at 4.80 Å that are opposed in this order have a mean cosine of +0.59.", "In a classical Monte Carlo (UppASD) the cooled state orders at 1.3 K, against 3.1 K in mean field. Since that state isn't the collinear order that was calculated, neither of its temperatures is given as a value. In a ferrimagnet the Curie–Weiss temperature describes only the susceptibility far above the transition, and says little about the transition itself.", "The remaining notes are on the crystal's structure and ground state.", "The magnetic order is undecided, since the lowest states are too close to rank with confidence."]}, "run_times": {"this_property": ["r²SCAN+U single point, 19 runs (spin-polarised): from 14 s (42 atoms, 28 k-points) to 57 s (84 atoms, 18 k-points) on 16 vCPUs (AMD EPYC), summing to 11 min.", "UppASD, classical Heisenberg Monte Carlo temperature scan with the model's ground state (6 spins and 30 couplings per cell, supercells of some thousands of spins): 28 s on 16 vCPUs (Intel Xeon).", "Together these used 3.1 vCPU-hours."]}}